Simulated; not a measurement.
{"formula": "YMgCuP2", "space_group": "P3m1", "property": "Seebeck coefficient against doping and temperature", "of": {"carriers": "electrons"}, "method": {"name": "Boltzmann equation at a constant relaxation time, on r²SCAN's bands with spin–orbit coupling", "program": "The DFT code and BoltzTraP2 26.3.1", "known_error": "In our tests on 18 doped crystals with gaps under 1 eV in r²SCAN, it missed 76 measured coefficients by 24 μV/K in the median, and nine in ten by under 100."}, "notes": ["BoltzTraP2 interpolated the bands from 469 k-points that symmetry leaves distinct, and misses further points near the edges by about 1 meV.", "The undoped values hang on the gap, and the coefficient above all on the assumption that electrons and holes have the same relaxation time. At 300 K they hold only for a perfect crystal, since a real one's defects can outnumber so few carriers.", "Each mass is that of one parabolic band with as many electrons and the same conductivity or Seebeck coefficient. Those are of the electrons alone, and count the undoped crystal's own among them.", "The values without an axis are for grains of all orientations side by side.", "While one sign of carrier conducts, the coefficient depends on how the relaxation time changes with energy, and not on its length. The second set of values has scattering in proportion to the density of states, which in doped crystals missed measurements by more, nearly always falling short, and sometimes had the wrong sign.", "Doping only moves the Fermi level in the static crystal's bands, which is crude at 10²¹ per cm³. Phonon drag and polarons are left out, and whether the crystal can be so doped or so heated isn't calculated."], "caution": "Some of these results are doubtful; see the notes after them.", "structure": {"cell": {"a": 4.022, "c": 6.752}, "sites": [["Y", "1a", 0, 0, 0], ["Mg", "1b", "1/3", "2/3", 0.3996], ["Cu", "1c", "2/3", "1/3", 0.6759], ["P", "1b", "1/3", "2/3", 0.767], ["P", "1c", "2/3", "1/3", 0.2575]], "relaxed_in": "r²SCAN", "starting_structure": "a calculated one, made by putting other elements into a structure from the Materials Project or the Crystallography Open Database and relaxing it with the learned potential PET-OMat"}, "values": {"net_doping_per_cm3": [1e+18, 1e+19, 1e+20, 1e+21], "seebeck_coefficient_microvolt_per_K": {"300 K": [-525, -328, -147, -48], "600 K": [-91, -386, -232, -95], "900 K": [8, -127, -280, -134]}, "seebeck_coefficient_with_scattering_by_density_of_states_microvolt_per_K": {"300 K": [-472, -278, -106, -9], "600 K": [153, -279, -174, -38], "900 K": [163, 78, -191, -73]}, "seebeck_coefficient_by_axis_microvolt_per_K": {"a": {"300 K": [-528, -332, -152, -54], "600 K": [-41, -388, -242, -106], "900 K": [34, -104, -291, -146]}, "c": {"300 K": [-517, -320, -138, -23], "600 K": [-264, -383, -208, -52], "900 K": [-104, -210, -245, -81]}}, "conductivity_over_relaxation_time_1e18_per_ohm_m_s": {"300 K": [0.057, 0.57, 5.5, 44], "600 K": [0.2, 0.55, 5.1, 43], "900 K": [1.2, 1.3, 4.8, 42]}, "conductivity_over_relaxation_time_by_axis_1e18_per_ohm_m_s": {"a": {"300 K": [0.058, 0.57, 5.6, 51], "600 K": [0.23, 0.59, 5.4, 51], "900 K": [1.5, 1.5, 5.4, 51]}, "c": {"300 K": [0.057, 0.57, 5.3, 29], "600 K": [0.13, 0.48, 4.4, 26], "900 K": [0.69, 0.81, 3.6, 23]}}, "undoped_seebeck_coefficient_microvolt_per_K": {"300 K": 90, "600 K": 47, "900 K": 24}, "undoped_seebeck_coefficient_with_scattering_by_density_of_states_microvolt_per_K": {"300 K": 428, "600 K": 239, "900 K": 170}, "undoped_seebeck_coefficient_by_axis_microvolt_per_K": {"a": {"300 K": 195, "600 K": 97, "900 K": 50}, "c": {"300 K": -286, "600 K": -149, "900 K": -90}}, "undoped_conductivity_over_relaxation_time_1e18_per_ohm_m_s": {"300 K": 0.0017, "600 K": 0.2, "900 K": 1.2}, "undoped_conductivity_over_relaxation_time_by_axis_1e18_per_ohm_m_s": {"a": {"300 K": 0.002, "600 K": 0.24, "900 K": 1.5}, "c": {"300 K": 0.0011, "600 K": 0.12, "900 K": 0.69}}, "undoped_carriers_of_each_sign_per_cm3": {"300 K": 1.2e+16, "600 K": 1.6e+18, "900 K": 1.1e+19}, "fermi_level_above_the_conduction_band_bottom_eV": {"300 K": [-0.09, -0.03, 0.05, 0.24], "600 K": [-0.21, -0.12, 0.01, 0.22], "900 K": [-0.23, -0.2, -0.05, 0.2]}, "conductivity_mass_in_electron_masses": {"300 K": [0.49, 0.49, 0.51, 0.64], "600 K": [0.54, 0.54, 0.56, 0.66], "900 K": [0.59, 0.59, 0.6, 0.68]}, "seebeck_mass_in_electron_masses": {"300 K": [1.3, 1.3, 1.3, 1.6], "600 K": [1.3, 1.3, 1.4, 1.7], "900 K": [1.5, 1.5, 1.5, 1.7]}, "highest_power_factor_over_relaxation_time_1e10_W_per_m_K2_s": {"300 K": 12, "600 K": 39, "900 K": 75}, "doping_at_that_power_factor_per_cm3": {"300 K": 1e+20, "600 K": 1e+21, "900 K": 1e+21}, "seebeck_coefficient_at_that_power_factor_microvolt_per_K": {"300 K": -140, "600 K": -95, "900 K": -134}, "with_a_coefficient_of_at_least_100_microvolt_per_K": {"highest_power_factor_over_relaxation_time_1e10_W_per_m_K2_s": {"600 K": 38}, "doping_at_that_power_factor_per_cm3": {"600 K": 9e+20}, "seebeck_coefficient_at_that_power_factor_microvolt_per_K": {"600 K": -101}}, "gap_of_these_bands_eV": 0.38}, "ground_state": {"method": "r²SCAN", "program": "dft", "energy_above_hull_meV_per_atom": 0, "magnetic_order": "none"}, "notes_on_the_results": {"notes": ["The undoped crystal's own electrons and holes change the coefficient by 10 μV/K or more up to 10¹⁹ per cm³ at 600 K and up to 10²⁰ at 900 K, and the second set's often at heavier doping and lower temperature too. Those values, of which some even have their sign reversed, hang on the gap, and on giving electrons and holes the same relaxation time. r²SCAN usually makes a gap too narrow. HSE06 gives these bands a gap of 0.77 eV.", "The bands have a gap of 0.38 eV, against a gap of 0.39 eV without spin–orbit coupling.", "Within 0.3 eV of their bottom, the conduction bands have minima at L (3 valleys). Valleys with a barrier of under 15 meV between them count as one.", "The highest power factor is sought among the dopings of 10¹⁷ to 10²¹ per cm³ that give the coefficient the carriers' own sign, and leave the Fermi level within 0.5 eV of the gap. At 600 and 900 K it is still rising at one of those limits. At 600 K its coefficient is under 100 μV/K in size, so the carriers' own conduction of heat would leave a poor thermoelectric.", "The remaining notes are on the crystal's structure and ground state.", "In r²SCAN, a gap as narrow as this crystal's is often half the real one, or less."]}, "run_times": {"this_property": ["r²SCAN+SOC single point with band energies, 3 runs (5 atoms, 243 k-points): from 8 s (bands at 54 k-points) to 14 s (bands at 233 k-points) on 16 vCPUs (AMD EPYC), summing to 33 s.", "r²SCAN+SOC single point with band energies (5 atoms, 243 k-points, bands at 37 k-points): 44 s on 4 vCPUs (Intel Xeon).", "BoltzTraP2, band interpolation and Boltzmann transport (5 atoms, 8 bands, 469 irreducible k-points): 27 s on 4 vCPUs (AMD EPYC).", "BoltzTraP2, band interpolation and search for valleys (5 atoms, 8 bands, 469 irreducible k-points): 25 s on 4 vCPUs (AMD EPYC).", "Together these used 15 vCPU-minutes."]}}